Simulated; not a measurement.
{"formula": "Ca3IrC4", "space_group": "C2/m", "property": "plasma frequency and Fermi velocity", "method": {"name": "r²SCAN", "program": "The DFT code and BoltzTraP2 26.3.1", "known_error": "In our tests on 28 metals, its plasma frequencies missed the measured ones by 13% in the median and were mostly too high, most of all in the magnets Fe and FeSn, at 1.7 and 2.6 times the measured."}, "notes": ["BoltzTraP2 interpolated the bands from 494 irreducible k-points. The sums over the Fermi surface are at 300 K, without spin–orbit coupling. The plasma frequency is Drude's, unscreened. All electrons are taken to have one mean free path λ, which isn't calculated. Correlations that make electrons heavier are left out."], "values": {"plasma_frequency_eV": 2.61, "rms_fermi_velocity_1e5_m_per_s": 4.18, "resistivity_times_mean_free_path_1e-16_ohm_m2": 31.0, "lowest_plasma_frequency_eV": 1.3, "highest_plasma_frequency_eV": 3.26, "resistivity_times_mean_free_path_along_best_axis_1e-16_ohm_m2": 20.2, "resistivity_times_mean_free_path_along_worst_axis_1e-16_ohm_m2": 117}, "structure": {"cell": {"a": 15.424, "b": 3.635, "c": 4.753, "beta": 104.25}, "sites": [["Ca", "2a", 0, 0, 0], ["Ca", "4i", 0.1687, 0, 0.7116], ["Ir", "2d", 0, 0.5, 0.5], ["C", "4i", 0.3383, 0, 0.827], ["C", "4i", 0.3988, 0, 0.6813]], "relaxed_in": "r²SCAN", "starting_structure": "a calculated one from the Alexandria database"}, "ground_state": {"method": "r²SCAN", "program": "dft", "energy_above_hull_meV_per_atom": 32, "magnetic_order": "none"}, "notes_on_the_results": {"notes": ["The plasma frequency is 3.26 eV at 4° from c, 2.86 along b and 1.30 at 4° from the normal to the bc plane, with a root mean square of 2.61. On their own k-mesh, these sums have 0.24 states per eV and atom at the Fermi level.", "The resistivity times λ is 20.2 × 10⁻¹⁶ Ω m² at 3° from c, 25.8 along b and 117 at 3° from the normal to the bc plane, with a harmonic mean of 31.0."]}, "run_times": {"this_property": ["r²SCAN single point with band energies, 3 runs (8 atoms, 384 k-points): from 4 s (bands at 180 k-points) to 8 s (bands at 320 k-points) on 16 vCPUs, summing to 18 s.", "BoltzTraP2, band interpolation and Boltzmann transport, 2 runs (8 atoms, 2 bands): 2 s (180 irreducible k-points) and 3 s (494 irreducible k-points) on 4 vCPUs (AMD EPYC).", "Together these used 5.1 vCPU-minutes."]}}